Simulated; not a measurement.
{"formula": "NaScCrCl6", "space_group": "C2/c", "property": "band gap", "method": {"name": "HSE06, without phonons or spin–orbit coupling", "program": "dft", "known_error": "In our tests on 44 magnetic insulators of 3d metals, HSE06 missed the measured gap, mostly an edge of absorption, by 0.7 eV on average, and was usually too wide."}, "notes": ["The least direct gap is taken within one spin.", "HSE06's band edges were sought on its k-mesh, at points where the ground state's bands lie at or near their edges, and where its own levels pointed to a narrower gap. So a place that symmetry doesn't fix is usually taken from those bands, and is only rough.", "Excitations within a partly filled d shell can absorb light far below this gap.", "Coordinates of k are in the reciprocal axes of the conventional cell.", "The remaining notes are on the crystal's structure and ground state.", "r²SCAN+U+rVV10 can choose the wrong magnetic order, or give one to a crystal that really has none.", "With a U, an order of the d orbitals can distort a crystal far more than it really does."], "caution": "The crystal's structure or ground state is in some doubt; see the notes after the results.", "values": {"band_gap_eV": 3.16, "gap_type": "indirect, but nearly direct", "valence_top_at": "Γ", "conduction_bottom_at": "zone-boundary point k = (0.5, 0.5, 0)", "least_direct_gap_eV": 3.18, "least_direct_gap_at": "near k = (0.3, 0.61, 0.25)", "sizes_of_the_largest_moments_within_atomic_spheres_μB": {"Cr": 3.47}}, "structure": {"cell": {"a": 6.563, "b": 10.814, "c": 12.074, "beta": 92.14}, "sites": [["Na", "4a", 0, 0, 0], ["Sc", "4e", 0, 0.3294, 0.25], ["Cr", "4e", 0, 0.6683, 0.25], ["Cl", "8f", 0.1371, 0.4944, 0.8677], ["Cl", "8f", 0.1641, 0.1805, 0.3743], ["Cl", "8f", 0.1794, 0.1754, 0.8601]], "relaxed_in": "r²SCAN+U+rVV10 (U = 1 eV on Cr)", "starting_structure": "a calculated one from the Alexandria database"}, "ground_state": {"method": "r²SCAN+U+rVV10", "program": "dft", "energy_above_hull_meV_per_atom": 4, "band_gap_eV": 1.5, "magnetic_order": "ferromagnetic", "kind_of_order_is_decided_in_this_method": false}, "notes_on_the_results": {"notes": ["Both edges belong to the majority spin.", "The remaining notes are on the crystal's structure and ground state.", "The crystal's relaxation began in space group P-31c with 18 atoms in the primitive cell, and didn't keep that symmetry.", "The magnetic order is undecided, since the lowest states are too close to rank with confidence."]}, "run_times": {"this_property": ["HSE06 single point with band energies (18 atoms, 24 k-points, bands at 3 k-points, spin-polarised): 29 s on 16 vCPUs (AMD EPYC)."]}}